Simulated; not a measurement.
{"formula": "Fe2TiO4", "space_group": "Imma", "property": "the elastic constants, and the bulk, shear and Young's moduli", "method": {"name": "small strains, starting from the crystal as relaxed in vdW-DF-cx", "program": "VASP 6.6.1", "run_in": "vdW-DF-cx", "as_run": ["VASP strained the relaxed crystal, in vdW-DF-cx."], "by_quantity": ["elastic constant C₁₁, elastic constant C₁₂, elastic constant C₁₃, elastic constant C₃₃, elastic constant C₄₄, elastic constant C₆₆: vdW-DF-cx; in the model cell's axes, which needn't be the real crystal's"], "in_general": "The cell is strained slightly along each independent direction, its atoms are relaxed, and the elastic constants are read from the stresses, in the ground state's own method and magnetic order. The moduli are Hill's means for a dense polycrystal at 0 K. They say how a perfect crystal gives at first, and nothing of when it yields or breaks. Our DFT code, VASP or ABINIT gives the forces and stresses, and our own scripts fit the constants to them. Outside our DFT code they also relax the atoms, and they correct VASP's stress for its cutoff.", "caveats": ["The ground state's runs didn't search the filling of the open d or f shell, so a state of lower energy, perhaps with a gap, may have been missed.", "The real crystal is a cubic inverse spinel, with Ti and Fe mixed on the octahedral sites. This is an ordered model of it, in Imma, whose a and b axes lie at 45° to the cube's."]}, "notes": ["VASP strained the relaxed crystal, in vdW-DF-cx."], "structure": {"cell": {"a": 5.785, "b": 5.975, "c": 8.464}, "sites": [["Fe", "4c", 0.25, 0.25, 0.25], ["Fe", "4e", 0, 0.25, 0.6361], ["Ti", "4a", 0, 0, 0], ["O", "8h", 0, 0.0085, 0.2353], ["O", "8i", 0.234, 0.25, 0.0036]], "relaxed_in": "vdW-DF-cx", "starting_structure": "a guess, made by putting its elements into the structure of NiFe2O4 from the Materials Project"}, "values": {"bulk_modulus_in_GPa": 173, "shear_modulus_in_GPa": 43, "Young's_modulus_in_GPa": 119}, "notes_on_the_results": {"notes": ["Elastic constants in GPa (atoms relaxed under strains of about 2%, x along a and y in the plane of a and b): C₁₁ = 213, C₁₂ = 129, C₁₃ = 143, C₂₂ = 295, C₂₃ = 147, C₃₃ = 225, C₄₄ = 42.6, C₅₅ = 51.0, C₆₆ = 27.0.", "A polycrystal, by Hill's mean: bulk modulus 173 GPa, shear modulus 43.0 GPa, Young's modulus 119 GPa, Poisson's ratio 0.39."]}, "run_times": {"this_calculation": ["The learned potential PET-OMat, finite-difference Hessian to precondition DFT's relaxation, 7 runs (14 atoms): 10 to 12 s each on 4 vCPUs (AMD EPYC), summing to 77 s.", "VASP, vdW-DF-cx relaxation in a fixed cell for the elastic constants, 7 runs (14 atoms, 10×10×10 k-mesh, spin-polarised): from 35 min (2 steps) to 3.3 h (4 steps) on 16 vCPUs, summing to 15 h.", "Together these used 237 vCPU-hours."]}}